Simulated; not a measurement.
{"formula": "Ba5SrPt3", "space_group": "P2/m", "property": "plasma frequency and Fermi velocity", "method": {"name": "r²SCAN", "program": "The DFT code and BoltzTraP2 26.3.1", "known_error": "In our tests on 28 metals, its plasma frequencies missed the measured ones by 13% in the median and were mostly too high, most of all in the magnets Fe and FeSn, at 1.7 and 2.6 times the measured."}, "notes": ["BoltzTraP2 interpolated the bands from 210 irreducible k-points. The sums over the Fermi surface are at 300 K, without spin–orbit coupling. The plasma frequency is Drude's, unscreened. All electrons are taken to have one mean free path λ, which isn't calculated. Correlations that make electrons heavier are left out."], "structure": {"cell": {"a": 7.438, "b": 4.613, "c": 22.361, "beta": 90.52}, "sites": [["Ba", "2m", 0.2847, 0, 0.8943], ["Ba", "2m", 0.3007, 0, 0.2345], ["Ba", "2m", 0.3047, 0, 0.5697], ["Ba", "2n", 0.1928, 0.5, 0.4005], ["Ba", "2n", 0.2131, 0.5, 0.0644], ["Sr", "2n", 0.2016, 0.5, 0.7327], ["Pt", "1a", 0, 0, 0], ["Pt", "1h", 0.5, 0.5, 0.5], ["Pt", "2m", 0.006, 0, 0.6687], ["Pt", "2n", 0.4929, 0.5, 0.8314]], "relaxed_in": "r²SCAN", "starting_structure": "a calculated one from the Alexandria database"}, "values": {"plasma_frequency_eV": 1.83, "rms_fermi_velocity_1e5_m_per_s": 4.12, "resistivity_times_mean_free_path_1e-16_ohm_m2": 62.1, "lowest_plasma_frequency_eV": 1.7, "highest_plasma_frequency_eV": 1.97, "resistivity_times_mean_free_path_along_best_axis_1e-16_ohm_m2": 53.1, "resistivity_times_mean_free_path_along_worst_axis_1e-16_ohm_m2": 71.7}, "ground_state": {"method": "r²SCAN", "program": "dft", "energy_above_hull_meV_per_atom": 4, "magnetic_order": "none"}, "notes_on_the_results": {"notes": ["The plasma frequency is 1.97 eV at 29° from a, 1.81 along b and 1.70 at 11° from [101], with a root mean square of 1.83. On their own k-mesh, these sums have 0.32 states per eV and atom at the Fermi level.", "The resistivity times λ is 53.1 × 10⁻¹⁶ Ω m² at 27° from a, 64.3 along b and 71.7 at 9° from [101], with a harmonic mean of 62.1."]}, "run_times": {"this_property": ["r²SCAN single point with band energies, 5 runs (18 atoms, 60 k-points): from 23 s (bands at 39 k-points) to 1.7 min (bands at 320 k-points) on 16 vCPUs (AMD EPYC), summing to 4.9 min.", "BoltzTraP2, band interpolation and Boltzmann transport, 3 runs (18 atoms): from 2 s (8 bands, 39 irreducible k-points) to 2 s (9 bands, 210 irreducible k-points) on 4 vCPUs (Intel Xeon), summing to 6 s.", "Together these used 79 vCPU-minutes."]}}